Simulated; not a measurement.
{"conductor": "Rh (fcc)", "space_group": "Fm-3m (225)", "shape": "a free-standing (100) film", "atoms_in_the_bare_cut's_repeat": "Rh6", "nominal_thickness_nm_at_r²SCAN's_lattice": 1.14, "series": ["The (100) films of Rh (fcc)", "Conductors' bare films of about 1.15 nm in thickness"], "about": "The ballistic conductance counts the channels that are open along the current, with the atoms at rest. It's the most that this perfect periodic structure could pass, with ideal contacts, and isn't a resistivity: a real line conducts far less once it's longer than a mean free path, and roughness can scatter its surface's states most.", "method": "Plane-wave PAW DFT in VASP, in r²SCAN, PBEsol, RPBE and PBEsol+SOC, at 450 eV, with the datasets Rh_pv, about 15 Å of vacuum and no dipole correction. The structure is r²SCAN's, and in PBEsol and RPBE it's scaled evenly to that method's own bulk volume, without being relaxed again. PBEsol+SOC adds spin–orbit coupling to PBEsol's converged potential, without further self-consistency. The self-consistent run, which gives the work function, has a Gaussian smearing of 0.06 eV, and k-points that span 60 Å or more. In its fixed potential we took the bands and their slopes at 1297 k-points in r²SCAN, on a mesh that is 3 times as fine near the Fermi level. Our own script then continued each level linearly across its cell of that mesh, found the chemical potential at 300 K, and averaged the number of open channels over the electrons' energies. The bulk's values are calculated likewise, along the same direction. The nominal thickness is that of a layer that holds the conductor's atoms at the bulk's mean volume for an atom. The excess energy is at 0 K, over as much of the bulk crystal as its atoms make. 1 fΩ m² is 10⁻¹⁵ Ω m², and one quantum is 77.5 µS.", "structure_found_by": "It's a flat cut through the crystal. It keeps r²SCAN's bulk lattice along its plane, in the shortest repeat. PBEsol relaxed all its atoms, both as cut and from a shaken start with no symmetry. The shaken one ended no lower, to within 4 meV, so r²SCAN then relaxed the other. Longer repeats and other packings weren't searched, so it needn't be the lowest form, and a real film might reconstruct or break up. r²SCAN's relaxation has 0.1 eV of smearing, and k-points that span 40 Å or more. With those it also tried a start with parallel moments and one with mixed signs. No moment of 0.1 μB stayed that lowers the cell by 3 meV, so the final runs start with no spin.", "tests": "Our sums gave free electrons' exact conductance within 1% in one, two and three dimensions, but they can miscount at a node or a small gap, usually upwards, unless the mesh there is very fine. Several metals' bulk conductances are within about 1% of those that a second code, our DFT code, gave by another method, and CoSi's and CuAl2's within 3%. A finer mesh moved most tested bulks' by at most about 1%. In seven films, of Cu, Ru, Mo, NiAl, MoP, CoSi and NbAs, a cutoff of 600 eV, 5 Å more vacuum, denser k-points or a finer mesh for the bands moved r²SCAN's conductance by at most 1.1%, its excess energy by 0.4% and its work function by 0.03 eV (0.7%). ", "lab_check": "The conductance hasn't been checked against measurements. The work functions missed our check, on 24 clean faces of ten elements, in films of 1.5 nm or more, against Derry, Kern and Worth's recommended values (as arXiv:1902.07811 quotes them). On average r²SCAN's were 0.28 eV (5.9%) off, PBEsol's 0.20 eV (4.2%) and RPBE's 0.41 eV (8.7%), mostly too low, where our mark was 5%. Their changes between faces were 38 to 43% off, against a mark of 35%, though about 89% had the right sign.", "results": {"r²SCAN": {"ballistic_conductance_along": {"[011]": {"in_quanta_of_2e2_over_h_per_nm_of_width": 26.7, "per_area_of_the_cross_section_per_fOhm_m2": 1.82, "the_bulk's_per_fOhm_m2": 2.31, "over_the_bulk's": 0.785, "quanta_with_the_chemical_potential_shifted_by_eV": {"-0.2": 27.3, "-0.1": 27.1, "+0.1": 25.7, "+0.2": 26.5}, "conductivity_over_the_bulk's_if_all_states_had_one_lifetime": 0.608}, "[001]": {"in_quanta_of_2e2_over_h_per_nm_of_width": 28.0, "per_area_of_the_cross_section_per_fOhm_m2": 1.9, "the_bulk's_per_fOhm_m2": 2.38, "over_the_bulk's": 0.798, "quanta_with_the_chemical_potential_shifted_by_eV": {"-0.2": 28.9, "-0.1": 28.5, "+0.1": 26.7, "+0.2": 27.6}, "conductivity_over_the_bulk's_if_all_states_had_one_lifetime": 0.608}}, "density_of_states_at_the_chemical_potential_per_eV_and_atom_of_the_conductor": 1.28, "the_bulk's_density_of_states": 1.23, "work_function_eV": 5.09, "excess_energy_eV_per_atom": 0.391, "excess_energy_per_nominal_surface_J_m2": 2.6}, "PBEsol": {"lengths_scaled_by": 0.9935, "ballistic_conductance_along": {"[011]": {"in_quanta_of_2e2_over_h_per_nm_of_width": 26.8, "per_area_of_the_cross_section_per_fOhm_m2": 1.83, "the_bulk's_per_fOhm_m2": 2.33, "over_the_bulk's": 0.787, "quanta_with_the_chemical_potential_shifted_by_eV": {"-0.2": 27.8, "-0.1": 27.7, "+0.1": 26.1, "+0.2": 27.4}, "conductivity_over_the_bulk's_if_all_states_had_one_lifetime": 0.618}, "[001]": {"in_quanta_of_2e2_over_h_per_nm_of_width": 28.0, "per_area_of_the_cross_section_per_fOhm_m2": 1.92, "the_bulk's_per_fOhm_m2": 2.39, "over_the_bulk's": 0.8, "quanta_with_the_chemical_potential_shifted_by_eV": {"-0.2": 29.4, "-0.1": 29.2, "+0.1": 27.2, "+0.2": 28.5}, "conductivity_over_the_bulk's_if_all_states_had_one_lifetime": 0.618}}, "density_of_states_at_the_chemical_potential_per_eV_and_atom_of_the_conductor": 1.28, "the_bulk's_density_of_states": 1.24, "work_function_eV": 5.22, "excess_energy_eV_per_atom": 0.414, "excess_energy_per_nominal_surface_J_m2": 2.79}, "RPBE": {"lengths_scaled_by": 1.0128, "ballistic_conductance_along": {"[011]": {"in_quanta_of_2e2_over_h_per_nm_of_width": 26.4, "per_area_of_the_cross_section_per_fOhm_m2": 1.77, "the_bulk's_per_fOhm_m2": 2.26, "over_the_bulk's": 0.782, "quanta_with_the_chemical_potential_shifted_by_eV": {"-0.2": 27.2, "-0.1": 26.8, "+0.1": 25.7, "+0.2": 26.8}, "conductivity_over_the_bulk's_if_all_states_had_one_lifetime": 0.607}, "[001]": {"in_quanta_of_2e2_over_h_per_nm_of_width": 27.6, "per_area_of_the_cross_section_per_fOhm_m2": 1.85, "the_bulk's_per_fOhm_m2": 2.33, "over_the_bulk's": 0.795, "quanta_with_the_chemical_potential_shifted_by_eV": {"-0.2": 28.8, "-0.1": 28.3, "+0.1": 26.7, "+0.2": 28.0}, "conductivity_over_the_bulk's_if_all_states_had_one_lifetime": 0.607}}, "density_of_states_at_the_chemical_potential_per_eV_and_atom_of_the_conductor": 1.44, "the_bulk's_density_of_states": 1.38, "work_function_eV": 4.88, "excess_energy_eV_per_atom": 0.324, "excess_energy_per_nominal_surface_J_m2": 2.1}, "PBEsol+SOC": {"lengths_scaled_by": 0.9935, "ballistic_conductance_along": {"[011]": {"in_quanta_of_2e2_over_h_per_nm_of_width": 24.7, "per_area_of_the_cross_section_per_fOhm_m2": 1.69, "the_bulk's_per_fOhm_m2": 2.28, "over_the_bulk's": 0.739, "quanta_with_the_chemical_potential_shifted_by_eV": {"-0.2": 26.3, "-0.1": 25.0, "+0.1": 24.2, "+0.2": 25.1}, "conductivity_over_the_bulk's_if_all_states_had_one_lifetime": 0.56}, "[001]": {"in_quanta_of_2e2_over_h_per_nm_of_width": 26.1, "per_area_of_the_cross_section_per_fOhm_m2": 1.78, "the_bulk's_per_fOhm_m2": 2.35, "over_the_bulk's": 0.761, "quanta_with_the_chemical_potential_shifted_by_eV": {"-0.2": 27.8, "-0.1": 26.5, "+0.1": 25.5, "+0.2": 26.2}, "conductivity_over_the_bulk's_if_all_states_had_one_lifetime": 0.56}}, "density_of_states_at_the_chemical_potential_per_eV_and_atom_of_the_conductor": 1.29, "the_bulk's_density_of_states": 1.24}}, "agreement_on_the_conductance_per_area": {"[011]": {"range_across_methods_as_percent_of_their_mean": 8, "it_is": "below the bulk's in every method"}, "[001]": {"range_across_methods_as_percent_of_their_mean": 7, "it_is": "below the bulk's in every method"}}, "inside_the_film": {"about": "In r²SCAN. The shares of the conductance along [011] weigh each state by its projections on the atoms' spheres, which favour d orbitals.", "layers": 6, "spacings_of_the_top_layers_in_the_bulk_and_here_A": [[1.902, 1.82], [1.902, 1.9], [1.902, 1.916]], "percent_of_the_conductance_by_layer_from_the_top": [["Rh", 17.9], ["Rh", 17.2], ["Rh", 14.9], ["Rh", 14.9], ["Rh", 17.2], ["Rh", 17.9]]}, "structure_in_r²SCAN": {"repeat_A": [[2.6902, 0.0, 0.0], [0.0, 2.6902, 0.0]], "currents'_directions": {"[011]": [1.0, 0.0, 0.0], "[001]": [0.707, 0.707, 0.0]}, "atoms_A": [["Rh", 1.345, 1.345, 7.571], ["Rh", 0.0, 0.0, 9.391], ["Rh", 1.345, 1.345, 11.292], ["Rh", 0.0, 0.0, 13.208], ["Rh", 1.345, 1.345, 15.109], ["Rh", 0.0, 0.0, 16.929]]}, "run_times": ["r²SCAN relaxation of a bulk crystal, in VASP, 2 runs (1 atoms): 15 to 30 s each on 16 vCPUs (AMD EPYC).", "r²SCAN bands of a bulk crystal, in VASP (1 atoms): 231 s on 16 vCPUs (Intel Xeon).", "PBEsol relaxation of a bulk crystal, in VASP, 2 runs (1 atoms): 5 to 12 s each on 16 vCPUs (AMD EPYC).", "PBEsol bands of a bulk crystal, in VASP (1 atoms): 99 s on 16 vCPUs (AMD EPYC).", "RPBE relaxation of a bulk crystal, in VASP, 2 runs (1 atoms): 14 to 16 s each on 16 vCPUs (AMD EPYC).", "RPBE bands of a bulk crystal, in VASP (1 atoms): 103 s on 16 vCPUs (AMD EPYC).", "PBEsol bands with spin–orbit coupling of a bulk crystal, in VASP (1 atoms): 323 s on 16 vCPUs (AMD EPYC).", "PBEsol relaxation of a film, in VASP, 2 runs (6 atoms): 120 to 270 s each on 16 vCPUs (AMD EPYC, Intel Xeon).", "r²SCAN relaxation of a film, in VASP (6 atoms): 317 s on 16 vCPUs (Intel Xeon).", "r²SCAN single point of a film, in VASP, 2 runs (6 atoms): 252 to 364 s each on 16 vCPUs (AMD EPYC, Intel Xeon).", "r²SCAN bands of a film, in VASP (6 atoms): 3,033 s on 16 vCPUs (AMD EPYC).", "r²SCAN single point of a bulk crystal, in VASP (1 atoms): 55 s on 16 vCPUs (AMD EPYC).", "PBEsol bands of a film, in VASP (6 atoms): 948 s on 16 vCPUs (AMD EPYC).", "PBEsol single point of a bulk crystal, in VASP (1 atoms): 31 s on 16 vCPUs (AMD EPYC).", "RPBE bands of a film, in VASP (6 atoms): 751 s on 16 vCPUs (AMD EPYC).", "RPBE single point of a bulk crystal, in VASP (1 atoms): 21 s on 16 vCPUs (AMD EPYC).", "PBEsol bands with spin–orbit coupling of a film, in VASP (6 atoms): 4,249 s on 16 vCPUs (AMD EPYC)."]}